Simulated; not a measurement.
{"formula": "La3AlCrSe7", "space_group": "P1", "property": "electric field gradients and quadrupole couplings", "method": {"name": "r²SCAN+rVV10", "program": "dft", "known_error": "In our tests on 74 crystals, none a known magnet or with a U, 83 quadrupole couplings lay typically 10% from the measured ones, but small ones can be far off, and in four salts with nearly degenerate d orbitals Fe's Mössbauer splittings were mostly 1.6 to 3 times too large."}, "notes": ["The gradients are for atoms at rest. Vzz is the tensor's principal value of largest size. A coupling is the size of eQVzz/h, for the isotope's tabulated quadrupole moment Q (Stone, IAEA, INDC(NDS)-0833, 2021). A site's number counts its element's sites in the structure's order.", "The gradients are those of the magnetic state, whose order, uneven filling of the orbitals or slight distortion can give a site a gradient or an asymmetry that the structure's symmetry forbids. Where it makes a site's atoms differ, the largest is given. An NQR line leaves out the hyperfine field of that order, which would split it.", "The remaining notes are on the crystal's structure and ground state.", "Without a U, the gap in r²SCAN+rVV10 of a compound with moments on an open d shell can be several times too narrow.", "r²SCAN+rVV10 can choose the wrong magnetic order, or give one to a crystal that really has none."], "caution": "Some of these results are doubtful; see the notes after them.", "values": {"sites": {"La1": {"Vzz_1e21_V_per_m2": -9.18, "asymmetry": 0.98, "isotope": "139La", "quadrupole_coupling_size_MHz": 45.7, "highest_NQR_line_MHz": 8.79}, "La2": {"Vzz_1e21_V_per_m2": 9.17, "asymmetry": 0.88, "isotope": "139La", "quadrupole_coupling_size_MHz": 45.7, "highest_NQR_line_MHz": 8.97}, "La3": {"Vzz_1e21_V_per_m2": 9.34, "asymmetry": 0.82, "isotope": "139La", "quadrupole_coupling_size_MHz": 46.5, "highest_NQR_line_MHz": 9.25}, "La4": {"Vzz_1e21_V_per_m2": 9.65, "asymmetry": 0.87, "isotope": "139La", "quadrupole_coupling_size_MHz": 48.1, "highest_NQR_line_MHz": 9.47}, "La5": {"Vzz_1e21_V_per_m2": -8.87, "asymmetry": 0.88, "isotope": "139La", "quadrupole_coupling_size_MHz": 44.2, "highest_NQR_line_MHz": 8.68}, "La6": {"Vzz_1e21_V_per_m2": 9.24, "asymmetry": 0.78, "isotope": "139La", "quadrupole_coupling_size_MHz": 46.0, "highest_NQR_line_MHz": 9.23}, "Al1": {"Vzz_1e21_V_per_m2": 0.168, "asymmetry": 0.95, "Vzz_axis": "at 85° to its shortest bond (to Se)", "isotope": "27Al", "quadrupole_coupling_size_MHz": 0.597, "highest_NQR_line_MHz": 0.159}, "Al2": {"Vzz_1e21_V_per_m2": 0.169, "asymmetry": 0.6, "Vzz_axis": "at 85° to its shortest bond (to Se)", "isotope": "27Al", "quadrupole_coupling_size_MHz": 0.599, "highest_NQR_line_MHz": 0.169}, "Cr1": {"Vzz_1e21_V_per_m2": -4.52, "asymmetry": 0.86, "isotope": "53Cr", "quadrupole_coupling_size_MHz": 16.4, "highest_NQR_line_MHz": 9.16}, "Cr2": {"Vzz_1e21_V_per_m2": -4.53, "asymmetry": 0.73, "isotope": "53Cr", "quadrupole_coupling_size_MHz": 16.4, "highest_NQR_line_MHz": 8.92}, "Se1": {"Vzz_1e21_V_per_m2": -7.83, "asymmetry": 0.65}, "Se2": {"Vzz_1e21_V_per_m2": -8.11, "asymmetry": 0.2}, "Se3": {"Vzz_1e21_V_per_m2": -7.02, "asymmetry": 0.6}, "Se4": {"Vzz_1e21_V_per_m2": 10.4, "asymmetry": 0.23}, "Se5": {"Vzz_1e21_V_per_m2": 9.89, "asymmetry": 0.24}, "Se6": {"Vzz_1e21_V_per_m2": 10.0, "asymmetry": 0.24}, "Se7": {"Vzz_1e21_V_per_m2": 9.55, "asymmetry": 0.05}, "Se8": {"Vzz_1e21_V_per_m2": -8.58, "asymmetry": 0.76}, "Se9": {"Vzz_1e21_V_per_m2": -8.49, "asymmetry": 0.58}, "Se10": {"Vzz_1e21_V_per_m2": -8.0, "asymmetry": 0.96}, "Se11": {"Vzz_1e21_V_per_m2": 10.3, "asymmetry": 0.15}, "Se12": {"Vzz_1e21_V_per_m2": 10.4, "asymmetry": 0.24}, "Se13": {"Vzz_1e21_V_per_m2": 9.88, "asymmetry": 0.24}, "Se14": {"Vzz_1e21_V_per_m2": 9.44, "asymmetry": 0.04}}}, "structure": {"cell": {"a": 6.337, "b": 10.546, "c": 10.553, "alpha": 119.78, "beta": 90.26, "gamma": 90.37}, "sites": [["La", "1a", 0, 0, 0], ["La", "1a", 0, 0.9189, 0.5191], ["La", "1a", 0.0013, 0.521, 0.6042], ["La", "1a", 0.4968, 0.3763, 0.2295], ["La", "1a", 0.4996, 0.7721, 0.1458], ["La", "1a", 0.5015, 0.2922, 0.7494], ["Al", "1a", 0.4161, 0.8149, 0.7072], ["Al", "1a", 0.915, 0.4822, 0.042], ["Cr", "1a", 0.2889, 0.1483, 0.3767], ["Cr", "1a", 0.7908, 0.1494, 0.3763], ["Se", "1a", 0.0209, 0.2403, 0.6146], ["Se", "1a", 0.0426, 0.2878, 0.2833], ["Se", "1a", 0.0593, 0.9105, 0.2322], ["Se", "1a", 0.2723, 0.6677, 0.4683], ["Se", "1a", 0.2741, 0.0535, 0.7996], ["Se", "1a", 0.2739, 0.7249, 0.8562], ["Se", "1a", 0.2847, 0.4789, 0.0397], ["Se", "1a", 0.522, 0.385, 0.5203], ["Se", "1a", 0.5418, 0.0063, 0.4662], ["Se", "1a", 0.5584, 0.0547, 0.1413], ["Se", "1a", 0.7712, 0.2438, 0.954], ["Se", "1a", 0.7729, 0.5751, 0.8951], ["Se", "1a", 0.7738, 0.6281, 0.2805], ["Se", "1a", 0.7858, 0.8127, 0.7065]], "relaxed_in": "r²SCAN+rVV10", "starting_structure": "a guess, made by putting other elements into another crystal's structure, and relaxing or resizing it with learned potentials"}, "ground_state": {"method": "r²SCAN+rVV10", "program": "dft", "energy_above_hull_meV_per_atom": 0, "magnetic_order": "antiferromagnetic", "kind_of_order_is_decided_in_this_method": false}, "notes_on_the_results": {"notes": ["By Löwdin's projections, Al1's p orbital along the axis of Vzz holds 0.57 electrons, and the two across it 0.58 each on average; Al2's p orbital along the axis of Vzz holds 0.57 electrons, and the two across it 0.58 each on average. These counts move charge from anions to cations, so they compare only between sites with like neighbours, and to about 0.03 electron. In our tests an imbalance of under 0.2 electron followed the gradient poorly.", "Where the asymmetry is near 1, Vzz's sign and axis say little.", "The remaining notes are on the crystal's structure and ground state.", "The crystal's relaxation began in space group P6_3 with 24 atoms in the primitive cell, and didn't keep that symmetry.", "The magnetic order is undecided, since the lowest states are too close to rank with confidence.", "The gap depends on the order: in r²SCAN+rVV10 and on the same k-points, another state, with a net moment of 4.0 μB per formula unit, has a gap that is 0.33 eV narrower.", "Against the structure on which the magnetic orders were first compared, the lowest one's relaxation shifts atoms by up to 0.13 Å."]}, "run_times": {"this_property": ["r²SCAN+rVV10 single point with electric field gradients (48 atoms, 144 k-points, spin-polarised): 41 min on 32 vCPUs (AMD EPYC).", "r²SCAN+rVV10 single point (48 atoms, 144 k-points, spin-polarised): 62 min on 32 vCPUs (AMD EPYC).", "Together these used 55 vCPU-hours."]}}